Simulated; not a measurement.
{"formula": "NaPaGeO5", "space_group": "C2/c", "property": "refractive index and optical absorption", "method": {"name": "r²SCAN by independent particles, moved to HSE06's gap, without excitons, local fields, phonons or spin–orbit coupling", "program": "dft", "known_error": "In our tests on 54 crystals with direct gaps over 1.2 eV, it missed the refractive index measured below the gap by 3% on average, while Abbe numbers were about a quarter too high, and absorption near the edge was often only half the measured."}, "notes": ["If p, d or f levels of Pa form a band edge, spin–orbit coupling mixes them, which can brighten a weak or forbidden transition, though not one that parity forbids, and can shrink the spread between polarisations. r²SCAN misplaces the f levels of Pa, so the transitions from or to them are unreliable.", "The onsets share the error of HSE06's gap. In our three tests on gaps that end in an empty f level, HSE06 without spin–orbit coupling lay 0 to 1.1 eV above the measured optical gap.", "The remaining notes are on the crystal's structure and ground state.", "Few compounds of Pa have been made, so a missing competing phase is likelier than usual.", "Where empty 5f levels set the gap, that in r²SCAN can be far narrower than a hybrid functional's, and we haven't tested it against measurement.", "With spin–orbit coupling a gap in r²SCAN is usually too narrow, so it needn't be nearer the real one than the gap without."], "caution": "Some of these results are doubtful; see the notes after them.", "structure": {"cell": {"a": 7.179, "b": 9.323, "c": 7.928, "beta": 114.03}, "sites": [["Na", "4e", 0, 0.3342, 0.25], ["Pa", "4a", 0, 0, 0], ["Ge", "4e", 0, 0.6778, 0.25], ["O", "4e", 0, 0.0832, 0.25], ["O", "8f", 0.1041, 0.2115, 0.631], ["O", "8f", 0.1806, 0.4382, 0.9057]], "relaxed_in": "r²SCAN", "starting_structure": "a calculated one from the Alexandria database"}, "values": {"refractive_index_at_long_wavelengths": 1.78, "electronic_permittivity": 3.17, "refractive_index_at_589_nm": 1.81, "refractive_index_at_589_nm_by_polarisation": {"at 12° from a": 1.78, "along b": 1.79, "at 12° from c": 1.84}, "birefringence_at_long_wavelengths": 0.056, "birefringence_at_589_nm": 0.061, "abbe_number": 43, "onset_of_direct_absorption_at_1_per_μm_eV": 5.77, "onset_above_band_gap_eV": 0.43, "onset_of_direct_absorption_at_10_per_μm_eV": 6.03, "direct_absorption_at_589_nm_per_μm": 0, "efficiency_of_an_ideal_solar_cell_0.5_μm_thick_by_direct_absorption_percent": 0.0}, "ground_state": {"method": "r²SCAN", "program": "dft", "energy_above_hull_meV_per_atom": 39, "magnetic_order": "none"}, "notes_on_the_results": {"notes": ["Every transition is moved up by 1.64 eV, which makes the least direct gap 5.34 eV, as in HSE06. That is also its band gap.", "The transition across r²SCAN's least direct gap, at Γ, is forbidden or nearly so: its Kane energy 2|p|²/m is under 0.01 eV. The first transition at that point whose mean Kane energy is 1 eV or more lies 1.75 eV higher.", "Direct absorption that is under 1 per μm, but can still matter in a thick piece, begins at the least direct gap of 5.34 eV.", "Some polarisation reaches 1 per μm at 5.69 eV, and at 5.86 eV all of them do, a spread of 0.17 eV. The first polarisation lies along b and the last along b, 0° apart.", "Up to 12 eV, the mean ε₂, smoothed by 0.1 eV, has peaks of 3.7 at 9.0 eV and 3.8 at 10.8 eV.", "Spin–orbit coupling, which is left out, narrows the least direct gap by 0.30 eV, and may move the onsets by as much."]}, "run_times": {"this_property": ["HSE06 single point with band energies (16 atoms, 24 k-points, bands at 2 k-points): 44 s on 16 vCPUs (AMD EPYC).", "r²SCAN single point with independent-particle optics (16 atoms, 84 k-points, 141 bands, k·p interpolation between the k-points): 2.3 min on 4 vCPUs (Intel Xeon).", "r²SCAN single point with independent-particle optics (16 atoms, 84 k-points, 1 k-point for the optics, 53 empty bands): 45 s on 4 vCPUs (Intel Xeon).", "Together these used 24 vCPU-minutes."]}}